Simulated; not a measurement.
{"formula": "Sr2ScAsO6", "space_group": "Fm-3m", "property": "spin–orbit splittings at the band edges", "method": {"name": "r²SCAN with spin–orbit coupling", "program": "dft", "known_error": "In our tests on 11 semiconductors with no atom heavier than tellurium, r²SCAN's split-off energies were typically 5% under the measured ones (in Carrier and Wei, arXiv:cond-mat/0403409), while its gaps are usually too narrow, and its spin splittings have had only one test against measurement (Sakano et al., arXiv:1205.3005)."}, "notes": ["The bands, and so the gap, were made self-consistent with spin–orbit coupling, with no atom moved.", "The crystal has an inversion, which with time reversal keeps every level twofold, so no band's spins are split.", "The remaining notes are on the crystal's structure and ground state.", "The gap in r²SCAN is typically 20 to 30% too narrow, by our tests."], "structure": {"cell": {"a": 7.811}, "sites": [["Sr", "8c", 0.25, 0.25, 0.25], ["Sc", "4a", 0, 0, 0], ["As", "4b", 0.5, 0.5, 0.5], ["O", "24e", 0.265, 0, 0]], "relaxed_in": "r²SCAN", "starting_structure": "a calculated one from the Alexandria database"}, "values": {"r²SCAN_gap_without_the_coupling_eV": 4.0, "r²SCAN_gap_with_the_coupling_eV": 4.0, "valence_top_at": "Γ", "conduction_bottom_at": "X", "valence_split_off_energy_eV": 0.019, "valence_spin_splitting_meV": 0, "valence_spin_splitting_coefficient_α_eV_Å": 0, "conduction_spin_splitting_meV": 0, "conduction_spin_splitting_coefficient_α_eV_Å": 0}, "ground_state": {"method": "r²SCAN", "program": "dft", "energy_above_hull_meV_per_atom": 28, "magnetic_order": "none"}, "notes_on_the_results": {"notes": ["Without the coupling, the valence edge at Γ is a threefold level. With it, the edge there is fourfold, counting spins, and a twofold level lies 19 meV lower, which is the split-off energy.", "Without the coupling, the conduction edge isn't a threefold level that lies clear of the other bands, so it gets no split-off energy."]}, "run_times": {"this_property": ["r²SCAN+SOC single point with band energies (10 atoms, 4×4×4 k-mesh, with a search for the band edges over many further k-points): 8 s on 16 vCPUs (AMD EPYC)."]}}